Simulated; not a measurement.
{"formula": "Co2Si", "space_group": "Pbcm", "property": "relaxed structure and formation energy", "method": {"name": "r²SCAN", "program": "dft", "known_error": "On magnetic metals in our tests, it missed measured formation enthalpies by 0.08 eV per atom and volumes by 2% on average. Its competing phases and elements may have used one too. Put on one zero, their energies agreed within 0.13 meV per atom in nine of ten, but about one magnetic run in fifty ended in another state."}, "notes": ["A learned potential took the relaxation's first steps, and DFT finished it. No distortion of lower symmetry was looked for, except any that an order of spins or orbitals brings, so the crystal may be unstable against one.", "The hull is built from a list of measured and predicted phases of these elements, in the same method. Most of those were relaxed by a learned potential and then loosely by DFT, which in a few left the potential's cell as it was.", "In our tests the cohesive energies of 22 transition metals missed by 0.4 eV per atom on average, and a compound carries its elements' errors in proportion.", "The states at the Fermi level are averaged over about 0.1 eV.", "A label such as Co1 counts that element's sites, in the structure's order.", "The formation energy is relative to ferromagnetic fcc Co (lower in r²SCAN than its usual form) and diamond Si.", "r²SCAN puts the magnetic metals Cr, Fe and Co too low in energy beside many of their compounds, so one that has been made can seem unstable, most of all where that element is among its competing phases. In our tests, the formation energies of CoSb, Co₂P, Zr₂Co, HfCo₂, FeGe, FeSi and Cr₃Si lay about 0.1 to 0.2 eV per atom above measured ones, but those of Pt's alloys with Cr or Fe (CrPt₃, FePt, FePt₃ and Fe₃Pt) lay about as far below.", "r²SCAN can give a metal moments that are too large, or that the real one lacks, and can choose the wrong order."], "caution": "Some of these results are doubtful; see the notes after them.", "values": {"formation_energy_eV_per_atom": -0.247, "energy_above_hull_meV_per_atom": 73, "cohesive_energy_eV_per_atom": 4.95, "band_gap_eV": 0.0, "states_at_fermi_level_per_eV_per_atom": 0.43, "unenhanced_sommerfeld_coefficient_mJ_per_K2_per_mol_of_atoms": 1.0, "density_g_per_cm3": 7.42, "volume_Å3_per_atom": 10.89, "magnetic_order": "antiferromagnetic", "kind_of_order_is_decided_in_this_method": true, "net_moment_μB_per_formula_unit": 0.0, "dimensions_of_bonding": 3, "is_polar": false, "nearest_neighbours_Å": {"Co–Si": 2.28}, "neighbours": {"Co1": "4 Si (2 at 2.33 and 2 at 2.36 Å) and 8 Co (2 at 2.34, 2 at 2.55 and 4 at 2.67 Å)", "Co2": "5 Si at 2.28 to 2.45 Å and 6 Co (2 at 2.55 and 4 at 2.67 Å)", "Si": "9 Co at 2.28 to 2.45 Å"}, "shortest_distances_of_other_pairs_Å": {"Si–Si": 2.93}, "lowest_mixture_of_other_formulas": [{"formula": "Co3Si", "space_group": "Fm-3m", "share_of_atoms": 0.667, "formation_energy_eV_per_atom": -0.24, "structure_is_by_analogy": true}, {"formula": "CoSi", "space_group": "P2_13", "share_of_atoms": 0.333, "formation_energy_eV_per_atom": -0.479, "structure_is_from": "the Materials Project"}], "energy_above_that_mixture_meV_per_atom": 73}, "measured": ["Measured on Co2Si (Pnma): band gap 0 eV (metallic, no gap).", "Measured on Co2Si (α (orthorhombic), Pnma): density 7.42 g/cm³.", "Measured on Co2Si (Pnma): density 7.46 g/cm³ (X-ray).", "Measured on Co2Si (C37, Pnma): density 7.28 g/cm³.", "Measured on Co2Si (Co2Si type, orthorhombic, Pnma): formation enthalpy -27.6 kcal/mol, or -0.399 eV/atom.", "Measured on Co2Si (Pnma): formation enthalpy -123 kJ/mol (give or take 0.021, at 298 K, by Knudsen effusion mass spectrometry).", "Measured on Co2Si (Pnma): formation enthalpy -114 kJ/mol (298 K).", "Measured on Co2Si (Pnma): volume 10.89 Å³/atom (diffraction)."], "structure": {"cell": {"a": 4.224, "b": 6.617, "c": 4.674}, "sites": [["Co", "4c", 0.1842, 0.25, 0], ["Co", "4d", 0.3343, 0.6003, 0.25], ["Si", "4d", 0.1878, 0.9401, 0.25]], "relaxed_in": "r²SCAN", "before_relaxation": {"source": "a calculated one from the Alexandria database", "space_group": "P6_3/mmc", "cell": {"a": 3.888, "c": 4.896}, "sites": [["Co", "2a", 0, 0, 0], ["Co", "2c", "1/3", "2/3", 0.25], ["Si", "2d", "1/3", "2/3", 0.75]]}}, "notes_on_the_results": {"notes": ["The crystal's relaxation began in space group P6_3/mmc with 6 atoms in the primitive cell, and didn't keep that symmetry.", "Another structure of this formula, a measured one (COD 9009209) in space group Pnma, lies 69 meV per atom below the crystal. That structure has a formation energy of −0.316 eV per atom and 10.4 Å³ per atom, and is listed with 12 atoms in its primitive cell. On its own mesh of k-points, that structure's gap is zero in r²SCAN.", "Against the structure on which the magnetic orders were first compared, the lowest one's relaxation strains the crystal by up to 5.3% and shifts atoms by up to 0.36 Å."]}, "run_times": {"relaxation_and_ground_state": ["The learned potential PET-OMat, first guess at the structure, which DFT may not use (6 atoms): 8 s on 4 vCPUs (Intel Xeon).", "r²SCAN single point, 14 runs: from 7 s (6 atoms, 180 k-points, spin-polarised) to 31 s (6 atoms, 900 k-points, spin-polarised, light settings) on 4 vCPUs, summing to 3.2 min.", "r²SCAN single point, 9 runs (spin-polarised): from 7 s (12 atoms, 400 k-points, light settings) to 31 s (24 atoms, 480 k-points) on 16 vCPUs (AMD EPYC), summing to 2.9 min.", "r²SCAN relaxation, 7 runs (spin-polarised): from 6 s (6 atoms, 800 k-points, 6 steps) to 63 s (24 atoms, 160 k-points, 13 steps) on 16 vCPUs (AMD EPYC), summing to 2.3 min.", "r²SCAN relaxation, 5 runs (6 atoms, 648 k-points, spin-polarised): from 19 s (7 steps) to 54 s (8 steps) on 4 vCPUs, summing to 2.8 min.", "r²SCAN single point, 3 runs (6 atoms, spin-polarised): from 25 s (180 k-points) to 98 s (900 k-points, light settings) on 4 vCPUs (Intel Xeon), summing to 3.1 min.", "r²SCAN single point (12 atoms, 450 k-points, spin-polarised, light settings): 2.1 min on 16 vCPUs (AMD EPYC).", "r²SCAN relaxation, with its SCF unconverged (6 atoms, 648 k-points, spin-polarised, 5 steps): 2.8 min on 16 vCPUs (AMD EPYC).", "r²SCAN relaxation (6 atoms, 648 k-points, spin-polarised, 9 steps): 3.7 min on 16 vCPUs (AMD EPYC).", "r²SCAN single point with band energies (24 atoms, 480 k-points, bands at 170 k-points, spin-polarised): 67 s on 16 vCPUs (AMD EPYC).", "Together these used 4.6 vCPU-hours."]}}